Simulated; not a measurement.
{"formula": "Na3Ga3Te2O12", "space_group": "Ia-3d", "property": "band gap", "method": {"name": "HSE06, without phonons or spin–orbit coupling, but for the values that name the coupling", "program": "dft", "known_error": "In our tests on 31 oxides and halides of Zn, Cd, Ga, In, Ge, Sn or Sb, HSE06's gap was nearly always narrower than the measured one, by 0.55 eV on average."}, "notes": ["The change that spin–orbit coupling makes to the gap is from HSE06 made self-consistent with it."], "structure": {"cell": {"a": 12.372}, "sites": [["Na", "24c", 0.125, 0, 0.25], ["Ga", "24d", 0.375, 0, 0.25], ["Te", "16a", 0, 0, 0], ["O", "96h", 0.0304, 0.0465, 0.6451]], "relaxed_in": "r²SCAN", "starting_structure": "a calculated one from the Materials Project"}, "values": {"band_gap_eV": 4.0, "gap_type": "direct", "valence_top_at": "Γ", "conduction_bottom_at": "Γ", "least_direct_gap_eV": 4.0, "band_gap_with_spin_orbit_eV": 4.0, "least_direct_gap_with_spin_orbit_eV": 4.0}, "ground_state": {"method": "r²SCAN", "program": "dft", "energy_above_hull_meV_per_atom": 0, "band_gap_eV": 2.87, "band_gap_with_spin_orbit_eV": 2.87, "magnetic_order": "none"}, "run_times": {"this_property": ["HSE06 single point (80 atoms, 2×2×2 k-mesh): 29 s on 32 vCPUs (AMD EPYC).", "HSE06+SOC single point (80 atoms, 2×2×2 k-mesh): 8.5 min on 32 vCPUs (AMD EPYC).", "Together these used 4.8 vCPU-hours."]}}